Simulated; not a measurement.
{"property": "migration barrier of a dopant or an impurity", "host": "SiC", "host_structure": "4H", "guest": "Sb", "defect": "interstitial Sb", "charge": 3, "unpaired_electrons": 0, "choice_of_charge": "A rough first look in r²SCAN tried the charges +3, +1, 0 and −1. This one was taken as the lowest of those over part of the gap. It needn't be the stable one at a given Fermi level.", "definition": "The highest point of the lowest path that was found on which the guest can travel without end in at least one direction, counted from the defect's lowest form (a form is a relaxed local minimum), at a fixed charge and spin. As for diffusion in equilibrium, the path needn't pass through that form, though a guest that starts there has to get out of it first. The guest may take a host atom's site while that atom stays beside it (within 3.3 Å for the lowest form, unless the path has a lower one, and about 4.7 Å on the way, or 0.3 Å more in the larger cell). It leaves out the energy to form the defect, and any trapping at others.", "method": "Plane-wave PAW DFT in our DFT code, on the host's r²SCAN lattice, with the supercell fixed and all atoms free. Forms were relaxed from many starts and joined by climbing-image elastic bands, in r²SCAN at 420 eV, in 96 sites with one mean-value k-point. The search then went on from its low forms and hops in 400 sites with one mean-value k-point. In all it took 166 relaxations and 138 bands in r²SCAN. r²SCAN's barrier is from single points on the deciding structures, at 520 eV with 2×2×2 k-points. HSE06's adds to each of those the change from r²SCAN to HSE06 in the 96-site cell, where both relaxed the forms and the bands. HSE06 had no search of its own. The barrier has no spin polarisation. Single points at 420 eV, with the searches' k-points, then tested the lowest form and the highest saddle against r²SCAN's triplet and, if that lay under 2.5 eV above, against a start with opposite spins. Warnings about magnetism can come from those. A charged cell has a uniform background, and no correction, which would nearly cancel in a barrier. There is no zero-point, thermal, spin–orbit or added dispersion term.", "known_errors": "Against measured barriers of interstitials, r²SCAN missed 13 in covalent semiconductors, mostly silicon, by 0.11 eV on average (at worst 0.75 too low); 5 of H, Li and He in TiO₂, SnO₂ and In₂O₃ by 0.42 eV on average (at worst 1.15 too low); and 10 loosely measured ones, most in nitrides, by 0.43 eV on average (at worst 1.15 too low). HSE06 did about as well. None was of a halogen or in HfO₂, ZrO₂ or Al₂O₃, and a measured barrier can include trapping or be along a harder direction. The search can miss a lower form or path. A second one, with other random starts and twice the effort, moved 3 of 97 barriers by over 0.1 eV. VASP, on the same structures, came within 0.02 eV of 18 r²SCAN barriers of closed-shell defects in hosts with a gap, on average, and 0.11 at worst.", "migration_barrier_eV": {"r2SCAN": 3.79, "HSE06": 3.89}, "r2SCAN_barrier_is_for_travel": "within the (0 0 1) plane", "directions": {"about": "These are r²SCAN's as relaxed, and those by extent count from form A. Directions and planes are in the conventional cell, and stand for their equivalents, which together may span more dimensions than one path does. All but the lowest had a lighter search, and so are upper bounds.", "r2SCAN_barriers_by_extent_of_travel_eV": {"within the (0 0 1) plane": 3.78, "in all three dimensions": 4.04}, "if_it_never_rests_on_a_host_site": {"r2SCAN_barrier_eV": 2.62, "from_a_form_whose_r2SCAN_energy_is_eV": 1.25, "which_is": "Sb 0.7 Å from a site of Si, with a displaced Si atom 2.7 Å from it. Nearest to the guest are 3 C at 2.03 to 2.17 Å."}}, "path": {"about": "Structures and energies here are r²SCAN's as relaxed, before the final single points, and energies count from form A. A letter stands for all of a form's copies by symmetry, and a hop may be taken either way. Up to five of the lowest forms are listed, with those on the path. Other atoms than those named may lie well off their sites.", "forms": {"A": {"r2SCAN_energy_eV": 0.0, "is": "Sb on a site of Si, with a displaced Si atom 3.9 Å from it. Nearest to the guest are 4 C at 2.04 to 2.08 Å."}, "B": {"r2SCAN_energy_eV": 0.38, "is": "Sb on a site of Si, with a displaced Si atom 2.5 Å from it. Nearest to the guest are 4 C at 2.05 to 2.22 Å and 1 Si at 2.45 Å."}, "C": {"r2SCAN_energy_eV": 0.97, "is": "Sb on a site of Si, with a displaced Si atom 2.5 Å from it. Nearest to the guest are 4 C at 2.01 to 2.16 Å."}, "D": {"r2SCAN_energy_eV": 1.09, "is": "Sb on a site of Si, with a displaced Si atom 3.2 Å from it. Nearest to the guest are 4 C at 2.05 Å."}, "E": {"r2SCAN_energy_eV": 1.21, "is": "Sb on a site of Si, with a displaced Si atom 3.2 Å from it. Nearest to the guest are 4 C at 2.06 to 2.15 Å."}, "F": {"r2SCAN_energy_eV": 1.25, "is": "Sb 0.7 Å from a site of Si, with a displaced Si atom 2.7 Å from it. Nearest to the guest are 3 C at 2.03 to 2.17 Å."}, "G": {"r2SCAN_energy_eV": 3.07, "is": "Sb between the sites, with a displaced Si atom 2.3 Å from it. Nearest to the guest are 1 C at 1.96 Å, 2 C at 2.17 Å and 2 Si at 2.33 to 2.40 Å."}}, "hops": [{"hop": 1, "between": ["B", "A"], "largest_moves": "Si by 2.4 Å and Si by 2.3 Å", "r2SCAN_energies_along_it_eV": [0.38, 0.87, 1.77, 2.54, 2.56, 2.05, 0.83, 0.01]}, {"hop": 2, "between": ["G", "B"], "largest_moves": "Si by 2.0 Å, Sb by 1.9 Å and Si by 1.3 Å", "r2SCAN_energies_along_it_eV": [3.07, 3.34, 3.56, 3.78, 3.49, 2.2, 0.95, 0.38], "is_the_highest": true}, {"hop": 3, "between": ["C", "G"], "largest_moves": "Si by 1.8 Å and Sb by 1.0 Å", "r2SCAN_energies_along_it_eV": [0.96, 1.8, 2.61, 2.84, 3.11, 3.07]}], "a_sequence_of_hops_that_repeats": [1, 1, 2, 3, 3, 2], "at_the_highest_saddle": "Nearest to the guest are 1 C at 1.89 Å and 2 C at 2.33 to 2.34 Å."}, "r2SCAN_as_relaxed_by_sites_in_the_supercell_eV": {"96": 3.89, "400": 3.79, "96, for the larger cell's form and saddle": 3.91}, "structures": {"about": "The cells are the host's r²SCAN ones. The atoms are those within 4.5 Å of the guest, in Å from it, as r²SCAN relaxed them. The saddle needn't lie beside the lowest form.", "space_group": "P6_3mc (186)", "conventional_cell_ang": [[3.078, 0.0, 0.0], [-1.539, 2.665, 0.0], [0.0, 0.0, 10.077]], "supercell_ang": [[15.388, 0.0, 0.0], [-7.694, 13.326, 0.0], [0.0, 0.0, 20.153]], "lowest_form": ["Sb 0.00 0.00 0.00", "C 1.65 0.96 -0.73", "C -1.66 0.99 -0.67", "C 0.03 -1.94 -0.67", "C -0.01 -0.01 2.08", "Si -1.54 -2.71 0.03", "Si -3.12 0.02 0.03", "Si -1.55 0.92 -2.56", "Si 0.03 -1.80 -2.56", "Si 1.59 -2.71 0.02", "Si -1.55 2.73 0.02", "Si 3.17 0.00 -0.11", "Si 1.59 2.74 -0.11", "Si 1.57 0.91 -2.61", "Si -1.57 0.92 2.61", "Si 0.01 -1.82 2.61", "Si 1.46 0.84 2.73", "C -3.05 -1.76 -0.60", "C -1.51 -0.87 -3.12", "C -1.51 -2.65 1.92", "C -3.06 0.02 1.92", "C 0.02 1.80 -3.14", "C 1.57 -0.89 -3.14", "C 1.57 -2.64 1.92", "C -1.50 2.68 1.92", "C 0.01 3.58 -0.62", "C 3.10 -1.78 -0.62", "C 3.11 0.04 1.95", "C 1.59 2.67 1.95", "Si 3.12 1.80 1.35", "Si -3.06 -1.76 -2.50", "Si -3.06 -1.76 2.56", "Si 0.02 3.58 -2.53", "Si 3.11 -1.78 -2.53", "Si 3.11 -1.80 2.58", "Si -0.01 3.60 2.58"], "highest_saddle": ["Sb 0.00 0.00 0.00", "C 1.48 -0.86 0.79", "C -0.56 2.20 0.50", "C -2.20 -0.62 0.50", "Si -1.48 0.85 1.81", "Si 1.08 -0.63 -2.22", "C 1.04 1.25 -2.10", "Si -0.56 2.15 -1.47", "Si -2.14 -0.60 -1.47", "C -0.57 -1.53 -2.11", "Si 2.76 0.29 1.23", "Si 1.12 -2.54 1.22", "C -2.07 1.19 -2.04", "C -0.53 0.30 3.20", "C 2.55 2.04 0.51", "C -0.49 -3.24 0.50", "Si 1.04 2.97 1.17", "Si -2.06 -2.40 1.17", "Si 2.59 2.07 -1.39", "Si -0.50 -3.29 -1.40", "C 2.64 -1.53 -2.09", "Si 1.07 -0.63 3.65", "Si -2.12 3.08 1.09", "Si -3.74 0.29 1.09", "C 2.62 0.30 3.09", "C 1.04 -2.43 3.09", "C -3.62 2.08 0.48", "C 4.21 -0.61 0.50", "C 2.63 -3.34 0.50", "Si 1.03 1.28 -4.00", "Si -0.59 -1.54 -4.01", "Si -0.45 2.10 3.78", "Si -2.05 -0.67 3.78", "C 1.05 2.94 3.06", "C -2.03 -2.39 3.06", "Si 4.14 -0.60 -1.39", "Si 2.58 -3.29 -1.39", "Si -3.62 2.08 -1.42", "C -0.52 3.89 -2.04", "C -3.63 -1.50 -2.04"]}, "warnings_in_any_run_including_those_set_aside": {"cutoff_below_recommended": "The cutoff of 420 eV is below the recommended 500 eV.", "neb_end_point": "The last end point has a residual force of 0.162 eV/Å, so the barrier from this end point is underestimated.", "lost_moment": "An atom or the cell lost its initial magnetic moment."}, "run_times": ["a first look at one charge, with several r²SCAN relaxations side by side, in our DFT code (97 atoms): 166 s on 16 vCPUs (AMD EPYC).", "a stretch of the search, which is many r²SCAN relaxations and elastic bands, in our DFT code, 7 runs (97 to 401 atoms): 1,131 to 6,844 s each on 16 vCPUs (AMD EPYC).", "r²SCAN single point, in our DFT code, 2 runs (97 atoms): 17 to 18 s each on 16 vCPUs (AMD EPYC).", "r²SCAN single point, at the higher cutoff and on the finer mesh, in our DFT code, 3 runs (401 atoms): 269 to 332 s each on 16 vCPUs (AMD EPYC).", "relaxations in r²SCAN and then in HSE06, in our DFT code (97 atoms): 52 s on 16 vCPUs (AMD EPYC).", "elastic bands in r²SCAN and then in HSE06, with their ends' relaxations, in our DFT code, 2 runs (97 atoms): 316 to 436 s each on 16 vCPUs (AMD EPYC).", "HSE06 single point, in our DFT code (97 atoms): 42 s on 16 vCPUs (AMD EPYC).", "r²SCAN single points that test a closed shell against spin-polarised states, in our DFT code (401 atoms): 588 s on 16 vCPUs (AMD EPYC).", "r²SCAN and HSE06 single points that test a closed shell against spin-polarised states, in our DFT code, 2 runs (97 atoms): 140 to 226 s each on 16 vCPUs (AMD EPYC)."]}